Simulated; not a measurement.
{"formula": "Sr3CaIrO6", "space_group": "R-3c", "property": "magnetic ground state among collinear orders", "method": {"name": "r²SCAN", "program": "The DFT code, and the DFT code for spin–orbit coupling, in r²SCAN's locally collinear form", "known_error": "On insulators without a U in our tests, it told rightly whether a magnet has a net moment or is an antiferromagnet in 124 of 135, missed measured ordered moments by 0.4 μB on average, and gave an order to 9 of 22 that really have none."}, "notes": ["The moments are spins alone, and a site's is that within a sphere whose radius is about 0.4 of its atom's shortest bond. That holds only a third to three quarters of a 4d or 5d ion's spin.", "The values with spin–orbit coupling rest on a further run, with no atom moved and the spins started along c. All the others leave it out.", "The ground state's two gaps alone don't show whether spin–orbit coupling has inverted the bands.", "The magnetic orders were compared without spin–orbit coupling, which is strong on Ir, and can change which is lowest."], "caution": "Some of these results are doubtful; see the notes after them.", "values": {"magnetic_order": "ferromagnetic", "kind_of_order_is_decided_in_this_method": true, "net_moment_μB_per_formula_unit": 1.0, "magnetisation_T": 0.074, "site_moments_μB": {"Ir": 0.47, "O": [0.07, 0.01]}, "with_spin_orbit": {"sizes_of_spin_moments_μB": {"Ir": 0.1}, "net_spin_moment_μB_per_formula_unit": 0.18}, "without_it_on_the_same_k_points": {"sizes_of_spin_moments_μB": {"Ir": 0.47}, "net_spin_moment_μB_per_formula_unit": 1.0}, "list_of_orders": [{"order": "parallel spins", "energy_meV_per_magnetic_atom": 0}, {"order": "spins opposed in none of the Ir–Ir pairs at 5.73 Å and half at 5.93 Å", "energy_meV_per_magnetic_atom": 3.3}, {"order": "spins opposed in all of the Ir–Ir pairs at 5.73 Å and none at 5.93 Å", "energy_meV_per_magnetic_atom": 3.3}, {"order": "spins opposed in all of the Ir–Ir pairs at 5.73 Å and half at 5.93 Å", "energy_meV_per_magnetic_atom": 5.4}]}, "structure": {"cell": {"a": 9.743, "c": 11.459}, "sites": [["Sr", "18e", 0.3639, 0, 0.25], ["Ca", "6a", 0, 0, 0.25], ["Ir", "6b", 0, 0, 0], ["O", "36f", 0.0239, 0.1798, 0.3946]], "relaxed_in": "r²SCAN", "starting_structure": "a calculated one from the Materials Project"}, "ground_state": {"method": "r²SCAN", "program": "The DFT code, and the DFT code for spin–orbit coupling, in r²SCAN's locally collinear form", "energy_above_hull_meV_per_atom": 0}, "notes_on_the_results": {"notes": ["By their coarse meshes of k-points, the list's energies can be several meV off.", "The runs in the list of orders may have filled the orbitals otherwise than the ground state, in which case their energies don't measure only the coupling of its spins.", "This is the lowest state found from 16 collinear starts. The list's distances and energies, per Ir, are from rougher runs with fewer k-points, on one structure close to the final one. With the two compared states relaxed and with the full k-points, the best other state lies 3.3 meV per Ir higher. The list leaves out further states, from +7.0 up.", "Parallel spins gain 36 meV per Ir on leaving the crystal's symmetry, under which the electrons share a degenerate level's orbitals equally. That comes from filling some of those orbitals rather than others, together with the distortion, and mostly from the filling if the atoms hardly move.", "A distortion to a lower symmetry strains the crystal by up to 0.8% and shifts atoms by up to 0.03 Å, which is averaged out in the structure that is given. Before that averaging, Ir has 6 O (2 at 2.02, 2 at 2.03 and 2 at 2.08 Å).", "Without a U, the gap in r²SCAN of a compound with moments on an open d shell can be several times too narrow.", "The two runs' gaps are 0.35 eV with the coupling and 0.15 eV without it. The gap with the coupling is given as it stands, so its difference from the ground state's own gap includes the change of PAW data. With the coupling, single spins ended up to 68° from their starting order and axis, so its changes include that.", "With spin–orbit coupling, Ir's spin density can point many ways within each atom, and r²SCAN has no unique form for that. The run with it takes the locally collinear form, which follows the spin's direction at each point. The gap and Ir's spin can depend strongly on that choice, and on the code. The projected form, which is the DFT code's default and takes only the spin along one axis, tends to give narrower gaps, and the multicollinear form wider ones. None is known to be the most accurate.", "The integral of the spin density's size, whatever its direction, is 1.03 μB per formula unit with the coupling and 1.09 without it."]}}